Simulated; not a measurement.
{"formula": "Ba2NiRhSi2", "space_group": "P-4m2", "property": "electric field gradients and quadrupole couplings", "method": {"name": "r²SCAN+rVV10", "program": "our DFT code", "known_error": "In our tests on 74 crystals, none a known magnet or with a U, 83 quadrupole couplings lay typically 10% from the measured ones, but small ones can be far off, and in four salts with nearly degenerate d orbitals Fe's Mössbauer splittings were mostly 1.6 to 3 times too large."}, "notes": ["The gradients are for atoms at rest. Vzz is the tensor's principal value of largest size. A coupling is the size of eQVzz/h, for the isotope's tabulated quadrupole moment Q (Stone, IAEA, INDC(NDS)-0833, 2021).", "The gradient at Ni is less sure than the known error says. In our repeats of gradients over 0.3 × 10²¹ V/m² that passed our other checks, our DFT code's and VASP's sizes differed by over a quarter at 17 of 48 sites of Ni and 12 of 44 of Ir, against 4% of all others.", "The gradients are those of the magnetic state, whose order, uneven filling of the orbitals or slight distortion can give a site a gradient or an asymmetry that the structure's symmetry forbids. Where it makes a site's atoms differ, the largest is given. An NQR line leaves out the hyperfine field of that order, which would split it."], "caution": "Some of these results are doubtful; see the notes after them.", "structure": {"cell": {"a": 3.988, "c": 10.137}, "sites": [["Ba", "2g", 0, 0.5, 0.2937], ["Ni", "1a", 0, 0, 0], ["Rh", "1b", 0.5, 0.5, 0], ["Si", "2g", 0, 0.5, 0.8805]], "relaxed_in": "r²SCAN+rVV10", "starting_structure": "a calculated one from the Open Quantum Materials Database"}, "values": {"sites": {"Ba": {"Vzz_1e21_V_per_m2": -10.8, "asymmetry": 0.01, "Vzz_axis": "along c", "isotope": "137Ba", "quadrupole_coupling_size_MHz": 61.4, "highest_NQR_line_MHz": 30.7}, "Ni": {"Vzz_1e21_V_per_m2": -1.22, "asymmetry": 0.0, "isotope": "61Ni", "quadrupole_coupling_size_MHz": 4.8, "highest_NQR_line_MHz": 2.4}, "Rh": {"Vzz_1e21_V_per_m2": -2.88, "asymmetry": 0.0}, "Si": {"Vzz_1e21_V_per_m2": -0.88, "asymmetry": 0.82}}}, "ground_state": {"method": "r²SCAN+rVV10", "program": "our DFT code", "energy_above_hull_meV_per_atom": 39, "magnetic_order": "antiferromagnetic", "kind_of_order_is_decided_in_this_method": false}, "notes_on_the_results": {"notes": ["At Ni, Rh and Si, a coarser mesh of k-points may change the gradient by up to a quarter, or by 0.04 × 10²¹ V/m² where it is small.", "Where the asymmetry is near 1, Vzz's sign and axis say little.", "The remaining notes are on the crystal's structure and ground state.", "The magnetic order is undecided, since the lowest states are too close to rank with confidence. DFT often gives a metal weak moments that the real one lacks, so this one's may not be real."]}, "run_times": {"this_property": ["Our DFT code, r²SCAN+rVV10 single point with electric field gradients, 2 runs (12 atoms, spin-polarised): 29 s (324 k-points) and 67 s (576 k-points) on 16 vCPUs."]}}